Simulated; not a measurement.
{"formula": "Tl3Sc2VSe6", "space_group": "C2/m", "property": "relaxed structure and formation energy", "method": {"name": "r²SCAN+rVV10", "program": "our DFT code"}, "notes": ["A learned potential took the relaxation's first steps, and DFT finished it. No distortion of lower symmetry was looked for, except any that an order of spins or orbitals brings, so the crystal may be unstable against one.", "The values with spin–orbit coupling rest on a further run, with no atom moved and the spins started along c. All the others leave it out. In our tests on six compounds, our DFT code and VASP differed by 0.01 eV per atom on average in the coupling's effect on the formation energy.", "The hull is built from a list of measured and predicted phases of these elements, in the same method. Most of those were relaxed by a learned potential and then loosely by DFT, which in a few left the potential's cell as it was.", "In our tests the cohesive energies of 22 transition metals missed by 0.4 eV per atom on average, and a compound carries its elements' errors in proportion.", "Without spin–orbit coupling, which lowers free atoms of Tl, Pb, Bi and Po, the cohesive energy is too high.", "The states at the Fermi level are averaged over about 0.1 eV.", "A label such as Tl1 counts that element's sites, in the structure's order.", "Our list of phases has no other structure of this formula, so none was compared.", "Without a U, r²SCAN+rVV10 can turn an insulating sulfide or selenide with moments into a metal, as r²SCAN did GaV₄S₈ in our tests, though most such metals had no gap in HSE06 either.", "r²SCAN+rVV10 can give a metal moments that are too large, or that the real one lacks, and can choose the wrong order."], "structure": {"cell": {"a": 6.763, "b": 11.564, "c": 7.952, "beta": 106.64}, "sites": [["Tl", "2a", 0, 0, 0], ["Tl", "4g", 0, 0.3285, 0], ["Sc", "4h", 0, 0.1655, 0.5], ["V", "2d", 0, 0.5, 0.5], ["Se", "4i", 0.2406, 0, 0.6984], ["Se", "8j", 0.225, 0.3397, 0.6909]], "relaxed_in": "r²SCAN+rVV10", "before_relaxation": {"source": "a calculated one from the Alexandria database", "space_group": "C2/m", "cell": {"a": 6.776, "b": 11.715, "c": 8.02, "beta": 106.34}, "sites": [["Tl", "2a", 0, 0, 0], ["Tl", "4g", 0, 0.3287, 0], ["Sc", "4h", 0, 0.1659, 0.5], ["V", "2d", 0, 0.5, 0.5], ["Se", "4i", 0.2434, 0, 0.6953], ["Se", "8j", 0.2241, 0.3395, 0.6906]]}}, "values": {"formation_energy_eV_per_atom": -1.216, "energy_above_hull_meV_per_atom": 22, "cohesive_energy_eV_per_atom": 4.27, "band_gap_eV": 0.0, "states_at_fermi_level_per_eV_per_atom": 0.1, "unenhanced_sommerfeld_coefficient_mJ_per_K2_per_mol_of_atoms": 0.24, "density_g_per_cm3": 6.84, "volume_Å3_per_atom": 24.83, "magnetic_order": "ferromagnetic", "kind_of_order_is_decided_in_this_method": true, "net_moment_μB_per_formula_unit": 2.04, "formation_energy_with_spin_orbit_eV_per_atom": -1.18, "band_gap_with_spin_orbit_eV": 0.0, "states_at_fermi_level_with_spin_orbit_per_eV_per_atom": 0.11, "dimensions_of_bonding": 3, "is_polar": false, "nearest_neighbours_Å": {"V–Se": 2.59, "Sc–Se": 2.71, "Tl–Se": 3.21}, "neighbours": {"Tl1": "6 Se (4 at 3.21 and 2 at 3.26 Å) and 2 Tl at 3.80 Å", "Tl2": "6 Se (2 at 3.22, 2 at 3.24 and 2 at 3.27 Å) and 6 Tl at 3.80 to 3.97 Å", "Sc": "6 Se (4 at 2.71 and 2 at 2.72 Å) [ScSe₆ octahedron, angles 84 to 94°]", "V": "6 Se (4 at 2.59 and 2 at 2.67 Å) [VSe₆ octahedron]", "Se1": "1 V at 2.67 Å, 2 Sc at 2.71 Å and 3 Tl (2 at 3.22 and 1 at 3.26 Å)", "Se2": "1 V at 2.59 Å, 2 Sc at 2.71 and 2.72 Å and 3 Tl (1 at 3.21, 1 at 3.24 and 1 at 3.27 Å)"}, "shortest_distances_of_other_pairs_Å": {"Sc–Sc": 3.83, "Sc–V": 3.87}, "lowest_mixture_of_other_formulas": [{"formula": "TlScSe2", "space_group": "R-3m", "share_of_atoms": 0.667, "formation_energy_eV_per_atom": -1.457, "structure_is_from": "the Materials Project"}, {"formula": "V3Se4", "space_group": "C2/m", "share_of_atoms": 0.167, "formation_energy_eV_per_atom": -1.055, "structure_is_from": "the Materials Project"}, {"formula": "Tl3VSe4", "space_group": "I-43m", "share_of_atoms": 0.095, "formation_energy_eV_per_atom": -0.632, "structure_is_from": "the Materials Project"}, {"formula": "Tl2Se", "space_group": "P3", "share_of_atoms": 0.071, "formation_energy_eV_per_atom": -0.424, "structure_is_by_analogy": true}], "energy_above_that_mixture_meV_per_atom": 22}, "notes_on_the_results": {"notes": ["Through its 6 Se, each Tl shares edges with 6 Tl, 4 Sc and 2 V, and corners with 4 Sc and 2 V. Through its 6 Se, Sc shares edges with 6 Tl, 3 Sc and 3 V, and corners with 6 Tl. Through its 6 Se, V shares edges with 6 Tl and 6 Sc, and corners with 6 Tl.", "The formation energy is relative to hcp Tl, hcp Sc (ferromagnetic in r²SCAN+rVV10, unlike the real metal; the moments lower that metal by about 40 meV per Sc atom), bcc V and trigonal Se.", "It has no gap, as the valence and conduction bands overlap, by at least 0.34 eV.", "With spin–orbit coupling it has no gap, as the valence and conduction bands, of both spins together, overlap by at least 0.40 eV. Without it there is none, as they overlap by at least 0.34 eV. The two overlaps come from different k-points, so a change in them needn't all be the coupling's."], "on_the_method": {"known_error": "On compounds with a large volume per atom in our tests, it missed measured formation enthalpies by 0.06 eV per atom and volumes by 1.7% on average. Its competing phases and elements may have used any of our builds. Put on one zero, their energies agreed within 0.13 meV per atom in nine of ten, but about one magnetic run in fifty ended in another state."}}, "run_times": {"relaxation_and_ground_state": ["The learned potential PET-OMat, first guess at the structure, which DFT may not use (12 atoms): 8 s on 4 vCPUs (AMD EPYC).", "Our DFT code, r²SCAN+rVV10 single point (12 atoms, 32 k-points, spin-polarised): 42 s on 4 vCPUs (Intel Xeon).", "Our DFT code, r²SCAN+rVV10 single point, 10 runs (light settings): from 9 s (12 atoms, 180 k-points) to 1.8 min (24 atoms, 90 k-points, spin-polarised) on 16 vCPUs (Intel Xeon), summing to 8.7 min.", "Our DFT code, r²SCAN+rVV10 relaxation, 5 runs (spin-polarised): from 50 s (12 atoms, 63 k-points, 7 steps) to 2.8 min (24 atoms, 180 k-points, 4 steps) on 16 vCPUs (Intel Xeon), summing to 7.4 min.", "Our DFT code, r²SCAN+rVV10 single point with band energies, 3 runs (12 atoms, 360 k-points, spin-polarised): from 61 s (bands at 36 k-points) to 2.0 min (bands at 226 k-points) on 16 vCPUs (Intel Xeon), summing to 4.2 min.", "Our DFT code, r²SCAN+rVV10 single point with density of states (12 atoms, 63 k-points, 504-point k-mesh for the density of states, spin-polarised): 87 s on 16 vCPUs (Intel Xeon).", "Our DFT code, r²SCAN+rVV10+SOC single point with density of states (12 atoms, 63 k-points, 504-point k-mesh for the density of states): 8.7 min on 16 vCPUs (Intel Xeon).", "Our DFT code, r²SCAN+rVV10+SOC single point with band energies (12 atoms, 63 k-points, bands at 16 k-points): 98 s on 16 vCPUs (Intel Xeon).", "Together these used 8.6 vCPU-hours."]}}